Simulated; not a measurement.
{"formula": "BaGa2Se4", "space_group": "Cccm", "property": "point defect", "of": {"defect": "F on Se's site", "site": ["Se", "8l", 0.2405, 0.9131, 0]}, "method": {"name": "r²SCAN+rVV10 supercell at one k-point, searched from several starting structures in PBEsol, corrected for its size, and set against HSE06's band edges", "program": "VASP 6.6.1, with our DFT code for the band edges and the permittivity, and pydefect 0.10.1 for the correction"}, "notes": ["Charges from +1 to −1 were calculated, in a supercell of 56 atoms whose images lie 12.5 Å apart. There, at one mean-value k-point, away from Γ, VASP relaxed twelve defect structures with PBEsol, and then, with r²SCAN+rVV10, the best at each charge that the defect held. A relaxation stops, often at its first step in the second functional, once it is predicted to gain under 4 meV more in the first or 8 meV in the second, and that gain is counted. One that runs out of steps may have up to 50 meV left. The size correction (after Kumagai and Oba) uses a static permittivity of 8.0 to 10.9 by axis. Of two sites it is on the one that is lowest at a charge of +1, by 0.02 eV in PBEsol. Its other charges were started only there, and on another site its levels may differ.", "The remaining notes are on the crystal's structure and ground state.", "The gap in r²SCAN+rVV10 is typically 20 to 30% too narrow, by our tests."], "caution": "Some of these results are doubtful; see the notes after them.", "structure": {"cell": {"a": 6.269, "b": 11.285, "c": 11.334}, "sites": [["Ba", "4a", 0, 0, 0.25], ["Ga", "8l", 0.0007, 0.2573, 0], ["Se", "8k", 0.25, 0.25, 0.163], ["Se", "8l", 0.2405, 0.9131, 0]], "relaxed_in": "r²SCAN+rVV10", "starting_structure": "a calculated one from the Materials Project"}, "values": {"host_band_gap_eV": 2.81, "stable_charges": [1, 0, -1], "transition_levels": [{"charges": "+1/0", "above_valence_band_eV": 1.91, "below_conduction_band_eV": 0.9}, {"charges": "0/-1", "above_valence_band_eV": 2.01, "below_conduction_band_eV": 0.8}], "formation_energy_with_fermi_level_at_valence_band_top_eV": {"+1": -0.03, "0": 1.88, "-1": 3.9}, "formation_energy_with_fermi_level_in_mid_gap_eV": 1.38, "growth_for_these_energies": {"favours_the_defect": "most", "chemical_potentials_from_elements_at_0_K_eV": {"F": -3.97, "Se": -0.74}, "in_equilibrium_with": ["solid BaF₂ from the Materials Project", "solid GaSe from the Materials Project"]}, "unpaired_electrons": {"+1": 0, "0": 1, "-1": 0}, "capture_of_a_carrier": {"charge_before": 0, "captures": "hole", "zero_phonon_line_eV": 1.91, "relaxation_energy_eV": 1.06, "mean_phonon_energy_meV": 16, "huang_rhys_factor": 65.2, "classical_barrier_to_nonradiative_capture_eV": 0.17, "emission_peak_if_radiative_eV": 0.85, "emission_width_at_300_K_eV": 0.56}}, "ground_state": {"method": "r²SCAN+rVV10", "program": "our DFT code", "energy_above_hull_meV_per_atom": 0, "magnetic_order": "none"}, "notes_on_the_results": {"notes": ["Aligned by the mean electrostatic potential, HSE06's valence-band top lies 0.29 eV below r²SCAN+rVV10's, and its conduction-band bottom 0.33 eV above r²SCAN+rVV10's, whose gap is 2.19 eV with the supercell's settings. Unless it is said below, a deep level stays put while those edges move, so its depth changes by that edge's shift.", "At a charge of +1, it has 2 Ga at 1.99 to 2.08 Å and 1 Ba at 3.55 Å, where Se had 2 Ga at 2.40 to 2.45 Å and 2 Ba at 3.36 Å (of which 1 Ba is now 3.65 Å away), and lies 0.8 Å off the site. At a charge of 0, with one unpaired electron and 48% of the atoms' spin on one Ga, it has 1 Ga at 1.93 Å and 2 Ba at 2.91 to 3.02 Å, where Se had 2 Ga at 2.40 to 2.45 Å and 2 Ba at 3.36 Å (of which 1 Ga is now 2.87 Å away), and lies 0.9 Å off the site. At a charge of −1, it has 2 Ga at 1.93 to 2.81 Å and 2 Ba at 2.83 to 2.94 Å, where Se had 2 Ga at 2.40 to 2.45 Å and 2 Ba at 3.36 Å, and lies 1.2 Å off the site, and one Ga atom has moved 0.8 Å towards the defect's site.", "At a charge of 0 the defect can capture a hole from the valence-band top, which frees 1.91 eV. The atoms then move, by 9.2 amu^½ Å in mass-weighted distance, and give 1.06 eV to phonons, so the emission peaks at 0.85 eV. Of that relaxation, 0.12 eV is the correction for the cell's size, mostly for the ions' polarisation beyond it. The motion and its forces are only those within the cell. By the forces that set off that motion, the phonons' mean energy is 16 meV, and so the Huang–Rhys factor is 65. That makes the band 0.31 eV wide at half its height in the cold, and 0.56 eV at 300 K. The two states' parabolas cross 0.17 eV up, which is the classical barrier to capture without light. Any error in HSE06's gap passes into these energies. Stiff modes rule the phonons' mean energy, so the Huang–Rhys factor is a lower bound. In our tests in GaN, this method's emission peaks were 0.15 to 0.9 eV too low.", "F₂ is taken as no richer than at 1000 K and 1 bar, and all else is at 0 K. With the Fermi level less than 0.03 eV above the valence-band top its energy is below zero, so it would form until it had pushed the Fermi level back.", "The charge 0 is stable by only 0.05 eV, which is within this method's error, so it may not be stable at all. Only the nearest neighbours are listed, so longer bonds may be left out. HSE06 often makes so wide a gap too narrow, by a few tenths of an eV or, in the widest, by over 2 eV, so levels may lie further from one edge or both than is given, and one just inside the true gap may be missed. The edges' error also passes into the formation energies of charged states, and of those with a shallow or localised carrier."], "on_the_method": {"known_error": "Twenty donors' levels were 0.15 eV from measured ones on average, but the seven deeper than 0.1 eV were 0.4 off and the worst 1.4; formation energies were 0.5 eV off for Schottky and Frenkel pairs, nearly all in halides, and a like calculation of neutral oxygen vacancies was 0.8 eV off."}}, "run_times": {"this_property": ["Our DFT code, r²SCAN single point, 2 runs (14 atoms): 8 s (24 k-points) and 24 s (108 k-points) on 4 vCPUs.", "Our DFT code, r²SCAN single point with band energies, 3 runs (14 atoms, 24 k-points): from 9 s (bands at 6 k-points) to 20 s (bands at 50 k-points) on 4 vCPUs, summing to 45 s.", "Our DFT code, HSE06 single point with band energies (14 atoms, 24 k-points, bands at 2 k-points): 2.6 min on 16 vCPUs (Intel Xeon).", "Our DFT code, r²SCAN single point with band energies (14 atoms, 75 k-points, bands at 4 k-points): 24 s on 4 vCPUs (Intel Xeon).", "Our DFT code, r²SCAN DFPT Γ-point phonons, permittivity and Born charges with their ground state (14 atoms, 48 k-points, further k-points of its own for the field's response): 2.1 min on 16 vCPUs (Intel Xeon).", "pydefect, finite-size charge corrections, 13 runs: 2 to 3 s each on 4 vCPUs, summing to 30 s.", "Its runs, timed or not, include those on the perfect crystal, and any on an element, but not those behind its hull of competing phases."]}}